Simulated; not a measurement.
{"what": "Decomposition of CHCCHCHCHO in the gas", "formula": "C5H4O", "about": "The first step by which one uncharged molecule falls into two, in the gas, which competes with atomic layer deposition. Routes of several steps, chains of radicals, reactions between molecules and those on surfaces weren't searched, and any of them can be far faster. The molecule is a precursor, a co-reactant or a possible by-product of a cycle that deposits a conductor, and may never have been made. Formulas show which atoms are joined, and no multiple bonds.", "method": {"program": "The DFT code, in Gaussian basis sets, with all electrons and scalar relativity (X2C), but for the values that are marked as in plane waves.", "search": "The learned potential OrbMol-v2 searched each species' shapes, conformers and spins. It also ranked the breaking of every bond outside a ring, and the usual eliminations, in which an atom or group moves through a ring of up to six to another that then leaves. It sought the saddles of up to six with low products. DFT followed the loss of each ligand from a metal, and what the potential found likeliest of the rest. Retro-ene steps, those that break two bonds of a ring, and most within one alkyl group weren't searched.", "structures": "The lowest few forms of each low spin, and the saddles, were relaxed in PBE0-D3(BJ), which also gave the harmonic vibrations. That used x2c-TZVPPall on C and H, and the energies' basis on other atoms.", "energies": "Single points on those structures, each with a search for lower electronic states, in x2c-TZVPPall (quadruple zeta from K on) with added diffuse functions, and with no counterpoise correction. Open shells are unrestricted, and so is a singlet where that lowers it. Each species has the spin that is lowest in ωB97M-V, which is the main method, and a saddle has the molecule's. ωB97M(2) is a double hybrid, which can fail badly for a partly filled d shell.", "CCSD(T)": "On restricted Hartree–Fock orbitals, in x2c-TZVPPall, plus MP2's change on going to x2c-QZVPPall with added diffuse functions. Hf to Hg instead have cc-pwCVTZ-PP and cc-pwCVQZ-PP, with core potentials. The valence is correlated, with any shells just under it. It isn't extrapolated to a complete basis.", "plane_waves": "Four functionals that are used on metals' surfaces are shown for comparison, and enter no rate. They are PAW single points on the same structures and spins, with 10 Å or more between periodic images, and cutoffs centred on 510 or 570 eV. RPBE has no dispersion, and optB88-vdW is close kin to rev-vdW-DF2, so their agreement shows little.", "thermal_terms": "An ideal gas of rigid rotors with unscaled harmonic vibrations, in one conformer. The entropy of modes under about 100 cm⁻¹ is damped by Grimme's formula. All the methods share these terms, and the spin–orbit shift.", "charges_and_bond_orders": "Intrinsic charges come from the DFT code's own form of intrinsic atomic orbitals, and bond orders are Wiberg–Mayer indices in similar orbitals.", "rates": "A channel with a saddle has transition-state theory's rate, with no tunnelling. One without is a rough ceiling, as no path was calculated: the equilibrium constant, times the rate at which its products would rejoin at every collision of hard spheres 5 Å across. That ceiling and kT/h cap every channel. A barrier to rejoining, a change of spin or the need to line up can make the real rate lower by powers of ten. Each is then slowed to 100 Pa of N2 by Lindemann and Hinshelwood's formula, with strong collisions and harmonic states. They're forward rates alone, and an error of 10 kJ/mol changes one 8-fold at 300 °C. The shared entropies' error can be tenfold too, and isn't in the spread."}, "check_against_measurements": "On 36 measured main-group bond enthalpies (nearly all to H, halogens or alkyls, and none of them to Ga or In), ωB97M-V is off by a mean of 10 kJ/mol (3.1%), and passes the marks that were set beforehand. Against 5 measured rates of silanes' and aluminium alkyls' eliminations at high pressure, the rates were off by a mean factor of 18.1 in ωB97M-V, 19.8 in PBE0-D3(BJ) and 86.0 in r²SCAN-D4. As free-energy barriers, in ωB97M-V, 8 differences between them of over 0.2 eV (0.68 on average) were 29% off, and 100% had the right sign. So ωB97M-V missed our pass mark (tenfold, with differences under 50% off and 85% right in sign). No transition metal's rate was checked, nor the slowing at low pressure.", "searched": {"starts_of_the_molecule": 32, "channels_ranked_by_the_learned_potential": 9, "saddles_sought": 0, "saddles_that_it_found": 0}, "doubts": ["A molecule with a ring or a multiple bond often falls apart fastest by a shift of hydrogen, a retro-ene step or its ring's opening, which the total lacks."], "channels": [{"reaction": "CHCCHCHCHO → CHCCHCHCO + H", "how": "a covalent bond breaks", "products_less_the_molecule": {"enthalpy_at_298_K_kJ_per_mol": {"ωB97M-V": 339.5, "PBE0-D3(BJ)": 323.9, "r²SCAN-D4": 317.2, "ωB97M(2)": 348.1, "CCSD(T)": 355.5}, "agreement": "They agree on its sign, and span 38 kJ/mol, or 11% of ωB97M-V's.", "the_same_in_plane_waves": {"rev-vdW-DF2": 332.7, "r²SCAN+rVV10": 317.7, "optB88-vdW": 331.3, "RPBE": 311.3}, "PBE0-D3(BJ)_entropy_at_298_K_and_1_bar_J_per_mol_K": 122}, "ceiling_on_the_forward_rate_at_300_°C": {"log10_per_s_in_100_Pa_of_N2": {"ωB97M-V": -13.9, "PBE0-D3(BJ)": -12.4, "r²SCAN-D4": -11.8, "ωB97M(2)": -14.6, "CCSD(T)": -15.3}, "in_ωB97M-V": {"at_high_pressure": {"log10_per_s": -13.9, "Arrhenius_energy_kJ_per_mol": 343, "log10_of_the_prefactor_per_s": 17.3}, "log10_of_the_share_of_10_Pa_of_this_reactant_that_this_step_alone_would_split_at_equilibrium": -10.2}}}, {"reaction": "CHCCHCHCHO → CHCHCCH + HCO", "how": "a covalent bond breaks", "products_less_the_molecule": {"enthalpy_at_298_K_kJ_per_mol": {"ωB97M-V": 413.6, "PBE0-D3(BJ)": 414.4, "r²SCAN-D4": 398.1, "ωB97M(2)": 417.6, "CCSD(T)": 409.7}, "agreement": "They agree on its sign, and span 20 kJ/mol, or 5% of ωB97M-V's.", "the_same_in_plane_waves": {"rev-vdW-DF2": 411.9, "r²SCAN+rVV10": 399.1, "optB88-vdW": 405.2, "RPBE": 382.5}, "PBE0-D3(BJ)_entropy_at_298_K_and_1_bar_J_per_mol_K": 183}, "ceiling_on_the_forward_rate_at_300_°C": {"log10_per_s_in_100_Pa_of_N2": {"ωB97M-V": -18.1, "PBE0-D3(BJ)": -18.2, "r²SCAN-D4": -16.7, "ωB97M(2)": -18.4, "CCSD(T)": -17.7}, "in_ωB97M-V": {"at_high_pressure": {"log10_per_s": -18.1, "Arrhenius_energy_kJ_per_mol": 413, "log10_of_the_prefactor_per_s": 19.6}, "log10_of_the_share_of_10_Pa_of_this_reactant_that_this_step_alone_would_split_at_equilibrium": -12.0}}}], "these_channels_together": {"conditions": "10 Pa of the vapour in 100 Pa of N2. In ωB97M-V at 300 °C the fastest is CHCCHCHCHO → CHCCHCHCO + H, which has only a ceiling. It's for single molecules, with no oligomer counted.", "fastest_of_them_at_300_°C": "the same in every method", "log10_of_the_ceiling_on_the_forward_rate_per_s": {"100 °C": {"ωB97M-V": -30.5, "PBE0-D3(BJ)": -28.3, "r²SCAN-D4": -27.4, "ωB97M(2)": -31.7, "CCSD(T)": -32.8}, "200 °C": {"ωB97M-V": -20.5, "PBE0-D3(BJ)": -18.7, "r²SCAN-D4": -18.0, "ωB97M(2)": -21.4, "CCSD(T)": -22.2}, "300 °C": {"ωB97M-V": -13.9, "PBE0-D3(BJ)": -12.4, "r²SCAN-D4": -11.8, "ωB97M(2)": -14.6, "CCSD(T)": -15.3}, "400 °C": {"ωB97M-V": -9.2, "PBE0-D3(BJ)": -8.0, "r²SCAN-D4": -7.5, "ωB97M(2)": -9.9, "CCSD(T)": -10.5}}, "spread_across_methods_in_powers_of_ten": {"100 °C": 5.4, "200 °C": 4.2, "300 °C": 3.5, "400 °C": 3.0}, "°C_at_which_the_ceiling_on_the_forward_rate_reaches_0.01_per_s": {"ωB97M-V": 650, "PBE0-D3(BJ)": 610, "r²SCAN-D4": 590, "ωB97M(2)": 675, "CCSD(T)": 690}, "°C_at_which_CHCCHCHCHO → CHCCHCHCO + H_alone_would_split_1%_of_10_Pa_of_its_reactant_at_equilibrium": {"ωB97M-V": "over 800", "PBE0-D3(BJ)": "over 800", "r²SCAN-D4": "over 800", "ωB97M(2)": "over 800", "CCSD(T)": "over 800"}}, "species": [{"species": "CHCCHCHCHO", "spin_in_ωB97M-V": "singlet", "in_PBE0-D3(BJ)": {"bond_lengths_Å": {"C–H": [1.06, 1.08, 1.09, 1.11], "C–C": [1.2, 1.34, 1.41, 1.46], "C–O": [1.21]}, "dipole_moment_D": 3.48, "highest_filled_level_eV": -7.69, "orbital_gap_eV": 5.14, "zero_point_energy_kJ_per_mol": 186.8, "entropy_at_298_K_J_per_mol_K": 323, "atoms_Å": "C 0.000 0.000 0.000; H -0.486 0.670 -0.668; C 0.553 -0.749 0.761; C 1.189 -1.653 1.636; H 1.041 -2.712 1.431; C 1.949 -1.301 2.682; H 2.134 -0.265 2.939; C 2.559 -2.332 3.517; H 2.335 -3.375 3.205; O 3.255 -2.107 4.475"}}, {"species": "CHCCHCHCO", "spin_in_ωB97M-V": "doublet", "in_PBE0-D3(BJ)": {"bond_lengths_Å": {"C–H": [1.06, 1.08], "C–C": [1.21, 1.33, 1.38, 1.42], "C–O": [1.15]}, "atoms_Å": "C 0.000 0.000 0.000; H 0.844 0.468 -0.445; C -0.959 -0.542 0.508; C -2.062 -1.142 1.086; H -2.028 -2.199 1.313; C -3.260 -0.447 1.409; H -4.096 -0.965 1.862; C -3.464 0.850 1.196; O -3.660 1.974 1.019"}}, {"species": "H", "spin_in_ωB97M-V": "doublet"}, {"species": "CHCHCCH", "spin_in_ωB97M-V": "doublet", "in_PBE0-D3(BJ)": {"bond_lengths_Å": {"C–H": [1.06, 1.08, 1.09], "C–C": [1.2, 1.31, 1.42]}, "atoms_Å": "C 0.000 0.000 0.000; H 0.262 0.142 -1.021; C -0.298 -0.164 1.153; C -0.644 -0.341 2.521; H -0.444 0.494 3.191; C -1.180 -1.445 2.992; H -1.487 -2.405 2.609"}}, {"species": "HCO", "spin_in_ωB97M-V": "doublet", "in_PBE0-D3(BJ)": {"bond_lengths_Å": {"C–H": [1.12], "C–O": [1.17]}, "atoms_Å": "C 0.000 0.000 0.000; H 0.622 0.402 -0.844; O -0.229 -1.132 0.178"}}], "relaxed_again_in_plane_waves": {"method": "From the same search, relaxed in rev-vdW-DF2 with the spin held, and with vibrations by finite differences. Its entropy is harmonic, at 1 bar, with softer modes raised to 50 cm⁻¹.", "species": [{"species": "CHCCHCHCHO", "in_rev-vdW-DF2": {"spin": "singlet", "entropy_at_298_K_J_per_mol_K": 327, "wavenumbers_cm⁻¹_(imaginary_as_negative)": "114 131 218 310 441 466 580 620 632 827 954 980 1023 1111 1213 1275 1366 1597 1690 2128 2762 3024 3096 3380"}}]}, "run_times": ["search over shapes, conformers and spins, with the learned potential OrbMol-v2, 4 runs (3 to 10 atoms): 11 to 44 s each on 4 vCPUs (AMD EPYC, Intel Xeon).", "rev-vdW-DF2 relaxations and vibrations in plane waves, in the DFT code (10 atoms): 670 s on 8 vCPUs (AMD EPYC).", "single points in four functionals in plane waves, in the DFT code, 6 runs (1 to 10 atoms): 54 to 203 s each on 8 vCPUs (AMD EPYC).", "PBE0-D3(BJ) relaxations and vibrations, in the DFT code, 5 runs (1 to 10 atoms): 3 to 82 s each on 4 vCPUs (AMD EPYC).", "single points in four functionals, with PBE0's charges and bond orders, in the DFT code, 5 runs (1 to 10 atoms): 4 to 60 s each on 4 vCPUs (AMD EPYC).", "survey of the ways to fall apart, with the learned potential OrbMol-v2 (10 atoms): 24 s on 4 vCPUs (Intel Xeon).", "CCSD(T) in a triple-zeta basis, and MP2 in a quadruple-zeta one, in the DFT code, 3 runs (7 to 10 atoms): 33 to 148 s each on 8 vCPUs (AMD EPYC).", "CCSD(T) in a triple-zeta basis, and MP2 in a quadruple-zeta one, in the DFT code, 2 runs (1 to 3 atoms): 2 to 5 s each on 4 vCPUs (AMD EPYC)."]}